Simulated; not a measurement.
{"formula": "RbSmMgS3", "space_group": "P2_1/m", "property": "relaxed structure and formation energy", "method": {"name": "r²SCAN+rVV10", "program": "our DFT code"}, "notes": ["A learned potential took the relaxation's first steps, and DFT finished it. No distortion of lower symmetry was looked for, except any that an order of spins or orbitals brings, so the crystal may be unstable against one.", "The hull is built from a list of measured and predicted phases of these elements, in the same method. Most of those were relaxed by a learned potential and then loosely by DFT, which in a few left the potential's cell as it was.", "A label such as S1 counts that element's sites, in the structure's order.", "Our list of phases has no other structure of this formula, so none was compared.", "Sm is calculated as trivalent, with its 4f electrons held in the core, so their moment and levels are left out. Its PAW file is pslibrary's, regenerated with an added f projector that was set by agreement with VASP.", "Holding 4f in the core leaves false steps in formation energy from one lanthanide to the next. The energy above the hull mostly cancels these steps. A frozen 4f shell overstates the lanthanides' contraction. In our r²SCAN tests against measured cells, insulators' volumes were typically 2% too large with Pr or Nd and 1 to 2% too small with Dy to Tm, against 0.5% too large with Y, La or Lu. Sm's empty 4f level may really lie below the conduction band, and narrow the gap.", "The gap in r²SCAN+rVV10 is usually too narrow, unless a real 4f level lies inside it."], "values": {"formation_energy_eV_per_atom": -1.917, "energy_above_hull_meV_per_atom": 87, "band_gap_eV": 3.02, "gap_is_direct": false, "least_direct_gap_eV": 3.05, "density_g_per_cm3": 3.44, "volume_Å3_per_atom": 28.69, "magnetic_order_without_4f_moments": "none", "dimensions_of_bonding": 3, "is_polar": false, "nearest_neighbours_Å": {"Mg–S": 2.38, "Sm–S": 2.73, "Rb–S": 3.35}, "neighbours": {"Rb": "7 S at 3.35 to 3.67 Å", "Sm": "6 S at 2.73 to 3.03 Å [SmS₆ octahedron, uneven bonds, angles 84 to 96°]", "Mg": "4 S (1 at 2.38, 2 at 2.45 and 1 at 2.48 Å) [MgS₄ tetrahedron, angles 104 to 116°]", "S1": "1 Mg at 2.38 Å, 2 Sm at 2.82 Å and 3 Rb (1 at 3.41 and 2 at 3.47 Å)", "S2": "3 Sm (1 at 2.73 and 2 at 2.80 Å) and 2 Rb at 3.35 Å", "S3": "3 Mg (2 at 2.45 and 1 at 2.48 Å), 1 Sm at 3.03 Å and 2 Rb at 3.67 Å"}, "shortest_distances_of_other_pairs_Å": {"Mg–Mg": 3.05, "Sm–Mg": 3.49, "Sm–Sm": 3.96, "Rb–Mg": 3.96}, "lowest_mixture_of_other_formulas": [{"formula": "RbSmS2", "space_group": "R-3m", "share_of_atoms": 0.667, "formation_energy_eV_per_atom": -2.156, "structure_is_from": "the Materials Project"}, {"formula": "MgS", "space_group": "Fm-3m", "share_of_atoms": 0.333, "formation_energy_eV_per_atom": -1.699, "structure_is_from": "the Materials Project"}], "energy_above_that_mixture_meV_per_atom": 87}, "structure": {"cell": {"a": 8.949, "b": 4.155, "c": 9.65, "beta": 106.38}, "sites": [["Rb", "2e", 0.2047, 0.25, 0.2303], ["Sm", "2e", 0.6672, 0.25, 0.1358], ["Mg", "2e", 0.0854, 0.25, 0.6092], ["S", "2e", 0.1194, 0.25, 0.8626], ["S", "2e", 0.5349, 0.25, 0.844], ["S", "2e", 0.8102, 0.25, 0.46]], "relaxed_in": "r²SCAN+rVV10", "before_relaxation": {"source": "a calculated one from the Alexandria database", "space_group": "P2_1/m", "cell": {"a": 9.099, "b": 4.19, "c": 9.934, "beta": 107.45}, "sites": [["Rb", "2e", 0.2037, 0.25, 0.2232], ["Sm", "2e", 0.6659, 0.25, 0.1373], ["Mg", "2e", 0.0844, 0.25, 0.6087], ["S", "2e", 0.1223, 0.25, 0.8585], ["S", "2e", 0.5358, 0.25, 0.8499], ["S", "2e", 0.8108, 0.25, 0.4568]]}}, "notes_on_the_results": {"notes": ["Through its 6 S, Sm shares edges with 4 Sm and 2 Mg, and a corner with 1 Mg. Through its 4 S, Mg shares edges with 2 Sm and 2 Mg, and corners with 1 Sm and 2 Mg (Mg–S–Mg 116°). That count leaves out Rb.", "The formation energy is relative to bcc Rb, rhombohedral Sm, hcp Mg and orthorhombic S₈.", "No moments survive from a start with parallel spins.", "The band gap is indirect, from the zone-boundary point k = (0, 0, 0.5) to Γ. The least direct gap lies at Γ. Here k is in the reciprocal axes of the conventional cell."], "on_the_method": {"known_error": "On compounds with a large volume per atom in our tests, it missed measured formation enthalpies by 0.06 eV per atom and volumes by 1.7% on average. Its competing phases and elements may have used any of our builds. Put on one zero, their energies agreed within 0.13 meV per atom in nine of ten, but about one magnetic run in fifty ended in another state."}}, "run_times": {"relaxation_and_ground_state": ["The learned potential PET-OMat, first guess at the structure, which DFT may not use (12 atoms): 11 s on 4 vCPUs (AMD EPYC).", "Our DFT code, r²SCAN+rVV10 single point (12 atoms, 30 k-points, spin-polarised): 13 s on 4 vCPUs (AMD EPYC).", "Our DFT code, r²SCAN+rVV10 single point (12 atoms, 120 k-points): 9 s on 16 vCPUs (Intel Xeon).", "Our DFT code, r²SCAN+rVV10 relaxation (12 atoms, 30 k-points, 6 steps): 8 s on 16 vCPUs (AMD EPYC).", "Our DFT code, r²SCAN+rVV10 single point with band energies, 2 runs (12 atoms, 30 k-points): 4 s (bands at 26 k-points) and 9 s (bands at 84 k-points) on 16 vCPUs.", "Together these used 9.6 vCPU-minutes."]}}